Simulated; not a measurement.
{"formula": "Na2PbMnCl6", "space_group": "R3", "property": "refractive index and optical absorption", "method": {"name": "r²SCAN+U+rVV10 by independent particles, moved to HSE06's gap, without excitons, local fields, phonons or spin–orbit coupling", "program": "dft", "known_error": "We have no test on magnets, and in our tests on 54 other crystals with direct gaps over 1.2 eV, it missed the refractive index measured below the gap by 3% on average."}, "notes": ["In a magnet one shift for all transitions is crude, and those within an ion's own shell, which colour many such crystals, are missing. If p, d or f levels of Pb form a band edge, spin–orbit coupling mixes them, which can brighten a weak or forbidden transition, though not one that parity forbids.", "Spin–orbit coupling, which is left out, narrows the band gap by an estimated 0.72 eV, and may move the onsets by as much.", "The onsets share the error of HSE06's gap. In our tests on 44 magnetic insulators of 3d metals, HSE06 missed the measured gap, mostly an edge of absorption, by 0.7 eV on average, and was usually too wide.", "The remaining notes are on the crystal's structure and ground state.", "In our tests on five chlorides and bromides, the gap in r²SCAN with a U was up to 1.5 eV too narrow.", "With spin–orbit coupling a gap in r²SCAN+U+rVV10 is usually too narrow, so it needn't be nearer the real one than the gap without.", "r²SCAN+U+rVV10 can choose the wrong magnetic order, or give one to a crystal that really has none."], "caution": "Some of these results are doubtful; see the notes after them.", "values": {"refractive_index_at_long_wavelengths": 1.83, "electronic_permittivity": 3.33, "refractive_index_at_589_nm": 1.87, "refractive_index_at_589_nm_by_polarisation": {"across c": 1.87, "along c": 1.86}, "birefringence_at_long_wavelengths": 0.009, "birefringence_at_589_nm": 0.009, "abbe_number": 26, "onset_of_direct_absorption_at_1_per_μm_eV": 4.95, "onset_above_band_gap_eV": 0.15, "onset_of_direct_absorption_at_10_per_μm_eV": 5.12, "direct_absorption_at_589_nm_per_μm": 0, "efficiency_of_an_ideal_solar_cell_0.5_μm_thick_by_direct_absorption_percent": 0.0}, "structure": {"cell": {"a": 6.873, "c": 18.531}, "sites": [["Na", "3a", 0, 0, 0], ["Na", "3a", 0, 0, 0.4915], ["Pb", "3a", 0, 0, 0.1972], ["Mn", "3a", 0, 0, 0.6908], ["Cl", "9b", 0.0069, 0.362, 0.4266], ["Cl", "9b", 0.0388, 0.6575, 0.268]], "relaxed_in": "r²SCAN+U+rVV10 (U = 1.7 eV on Mn)", "starting_structure": "a calculated one from the Alexandria database"}, "ground_state": {"method": "r²SCAN+U+rVV10", "program": "dft", "energy_above_hull_meV_per_atom": 39, "magnetic_order": "antiferromagnetic"}, "notes_on_the_results": {"notes": ["Every transition is moved up by 0.64 eV, which makes the least direct gap 4.87 eV, as in HSE06. The band gap in HSE06 is 4.80 eV, and without phonons nothing is absorbed between the two.", "The transition across r²SCAN+U+rVV10's least direct gap is weak: its Kane energy 2|p|²/m is 0.05 eV, as a mean over polarisations (0.07 across c and 0.00 along c). The first transition at that point whose mean Kane energy is 1 eV or more lies 0.41 eV higher.", "The polarisations' onsets lie close together: their spread, from where one reaches 1 per μm to where all do, is 0.01 eV.", "Up to 12 eV, the mean ε₂, smoothed by 0.1 eV, has peaks of 3.5 at 5.5 eV and 4.6 at 6.6 eV.", "The order of its spins splits polarisations that the given structure makes alike, so the spread of the onsets is unsure, and the birefringence may owe something to that order."]}, "run_times": {"this_property": ["HSE06 single point with band energies (20 atoms, 12 k-points, bands at 7 k-points, spin-polarised): 59 s on 16 vCPUs (AMD EPYC).", "r²SCAN+U+rVV10 single point with independent-particle optics (20 atoms, 100 k-points, 191 bands, k·p interpolation between the k-points, spin-polarised): 5.1 min on 16 vCPUs (Intel Xeon).", "r²SCAN+U+rVV10 single point with independent-particle optics (20 atoms, 100 k-points, 1 k-point for the optics, 56 empty bands, spin-polarised): 50 s on 16 vCPUs (AMD EPYC).", "Together these used 1.8 vCPU-hours."]}}